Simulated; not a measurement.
{"formula": "Sc3Sb2Te", "space_group": "Immm", "property": "phonon-limited electrical resistivity", "method": {"name": "Harmonic phonons and their coupling to the electrons by linear response in PBEsol, with spin–orbit coupling, and then the Boltzmann equation, whose result our own script scales to the converged plasma energy", "program": "dft", "known_error": "In our tests on 16 heavy metals it gave 0.6 to 1.3 times the measured resistivities, and typically 0.85 times."}, "notes": ["The mesh of phonons stands for a supercell 12 Å wide. The electrons' smearing of 0.4 eV, with which the phonons were calculated, can hide a weak charge-density wave. For the sums over the Fermi surface, the phonons and their coupling were interpolated onto a much denser mesh.", "The resistivity that is given without an axis is the inverse of the conductivity's mean over directions, the mean free path is a mean too, and the plasma energy a root mean square.", "In our tests on 19 superconductors, which were without spin–orbit coupling, λ in PBEsol missed the value inferred from experiment by a factor of 1.4 on average.", "It's in PBEsol since we don't run r²SCAN's linear response with spin–orbit coupling."], "caution": "Some of these results are doubtful; see the notes after them.", "values": {"resistivity_300K_microohm_cm": 21, "resistivity_by_axis_300K_microohm_cm": {"a": 21, "b": 20, "c": 21}, "resistivity_rise_300K_percent_per_K": 0.37, "resistivity_77K_microohm_cm": 3.0, "resistivity_of_8nm_wire_along_best_of_three_axes_300K_microohm_cm": 33, "current_weighted_mean_free_path_300K_nm": 10, "drude_lifetime_300K_fs": 17, "electronic_thermal_conductivity_by_wiedemann_franz_300K_W_per_m_K": 36, "plasma_energy_eV": 3.8, "plasma_energy_by_axis_eV": {"a": 3.7, "b": 3.9, "c": 3.7}, "root_mean_square_fermi_speed_1e6_m_per_s": 0.6, "states_of_both_spins_at_fermi_level_per_eV_per_atom": 0.37, "electron_phonon_coupling_lambda": 0.21, "transport_electron_phonon_coupling": 0.26, "phonon_energy_below_which_half_of_the_transport_coupling_lies_meV": 22, "phonon_energy_below_which_half_of_the_resistivity_at_77K_lies_meV": 14}, "structure": {"cell": {"a": 4.144, "b": 5.854, "c": 12.445}, "sites": [["Sc", "2a", 0, 0, 0], ["Sc", "4i", 0, 0, 0.3267], ["Sb", "4j", 0.5, 0, 0.1648], ["Te", "2d", 0.5, 0, 0.5]], "relaxed_in": "r²SCAN+rVV10", "starting_structure": "a calculated one from the Alexandria database"}, "ground_state": {"method": "r²SCAN+rVV10", "program": "dft", "energy_above_hull_meV_per_atom": 14, "magnetic_order": "none"}, "notes_on_the_results": {"notes": ["The values aren't for the structure given, but for the one to which it relaxes again in PBEsol without dispersion forces or spin–orbit coupling, where its volume is 2.8% smaller.", "In μΩ cm, the resistivity is 1207 times the transport coupling, λ_tr, over the square of the plasma energy in eV, times 0.95 for how fully 300 K excites the phonons, and times 0.99 for the rest: the current favours the states that scatter least, and the bands change within kT of the Fermi level. The rise with temperature and the value at 77 K are by Ziman's formula, which at 77 K lay 10 to 80% above the full Boltzmann equation in our tests.", "The wire is a square one along b, the best of three directions at right angles, whose walls scatter every electron diffusely. Wires in other directions may differ: in our two tests on cubic metals, they gave up to 7% more in NiAl, and about twice as much in ReO₃.", "The mean free path isn't scaled to the converged plasma energy, and its convergence with the mesh for the Fermi surface wasn't checked. With an eighth of the points on the mesh for the Fermi surface, the resistivity comes out 2% lower, and the wire's differs by under 1%. The full mesh's density of states is within 3% of the converged one. The phonons' own mesh wasn't refined. The phonons were calculated directly at none of the wavevectors that would double the primitive cell, so an instability there could be missed.", "The remaining notes are on the crystal's structure and ground state.", "The crystal lies 14 meV per atom above another structure of this formula, one built by analogy with a form of Sc₃P₂Te, in space group P6_3/mmc."]}, "run_times": {"this_property": ["PBEsol single point, 2 runs (6 atoms): 6 s (64 k-points) and 11 s (576 k-points) on 4 vCPUs (Intel Xeon).", "PBEsol relaxation (6 atoms, 243 k-points, 5 steps): 15 s on 4 vCPUs (Intel Xeon Platinum 8488C).", "PBEsol+SOC DFPT electron–phonon coupling with its ground state, Boltzmann resistivity and Eliashberg equations (6 atoms, 243 k-points, 9-point q-mesh, 4,608-point fine k- and q-mesh): 45 min on 60 vCPUs (AMD EPYC).", "Together these used 45 vCPU-hours."]}}